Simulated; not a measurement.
{"formula": "InAlSe2", "space_group": "Cm", "property": "orbital make-up of the electronic states", "method": {"name": "r²SCAN+rVV10, with Löwdin's projections of the states", "program": "our DFT code", "known_error": "In our tests on 61 crystals, our DFT code and VASP agreed within 0.05 eV on a centre and 1 point on a share nine times in ten, but another choice of orbitals often changes a share by 10 to 60% of itself, and typically moves a centre by 0.1 eV, or by 0.3 for an early metal's d and 0.7 for a metal's p."}, "notes": ["Our DFT code projects the states on free atoms' orbitals, made orthogonal by Löwdin's method, and our own script averages over energy, so counts and shares are approximate.", "A shell's centre is the mean energy of the middle 80% of its filled states, over all its element's atoms, and its marks are the means around their 10% and 90% points. Its count includes its share of the bonds, so a formally empty shell has one too.", "Energies are from the valence-band top, and states are counted down to −17 eV. A shell may have gaps between its marks, so its centre is a mean and needn't be a level. Weight in a distant band can pull a mark far out, and the centre too.", "The shares of the highest filled and the lowest empty state are means over any states that are degenerate with them. Those within 0.3 eV can differ, since a flatter band nearby can outweigh that state.", "The rest of the states lies in shells that aren't named, such as most elements' outer s, or in no orbital, as between the atoms.", "These states are calculated without spin–orbit coupling, which would split In 5p and Se 4p."], "caution": "The crystal's structure or ground state is in some doubt; see the notes after the results.", "values": {"filled_shells": {"In 5s": {"electrons_per_atom": 1.7, "centre_eV": -3.14, "lower_mark_eV": -5.8, "upper_mark_eV": -0.4}, "In 5p": {"electrons_per_atom": 1.1, "centre_eV": null, "lower_mark_eV": null, "upper_mark_eV": -0.8}, "Al 3p": {"electrons_per_atom": 1.7, "centre_eV": null, "lower_mark_eV": null, "upper_mark_eV": -2.1}, "Se 4p": {"electrons_per_atom": 4.6, "centre_eV": -2.9, "lower_mark_eV": -5.6, "upper_mark_eV": -1.1}}, "shares_within_0.3_eV_of_the_valence_band_top_percent": {"Se 4p": 47, "In 5s": 39, "In 5p": 9, "Al 3p": 2, "the rest": 3}, "shares_within_0.3_eV_of_the_conduction_band_bottom_percent": {"In 5p": 72, "Se 4p": 6, "Al 3p": 5, "In 5s": 3, "the rest": 15}, "shares_of_the_highest_filled_state_percent": {"In 5s": 57, "Se 4p": 34, "In 5p": 5, "Al 3p": 1, "the rest": 3}, "shares_of_the_lowest_empty_state_percent": {"In 5p": 76, "Al 3p": 5, "Se 4p": 2, "the rest": 17}}, "structure": {"cell": {"a": 6.315, "b": 12.103, "c": 6.376, "beta": 119.56}, "sites": [["In", "4b", 0, 0.2017, 0], ["Al", "2a", 0.3236, 0, 0.5811], ["Al", "2a", 0.5917, 0, 0.3065], ["Se", "2a", 0.2392, 0, 0.9035], ["Se", "2a", 0.9202, 0, 0.2284], ["Se", "4b", 0.0322, 0.3489, 0.5166]], "relaxed_in": "r²SCAN+rVV10", "starting_structure": "a calculated one from the Alexandria database"}, "ground_state": {"method": "r²SCAN+rVV10", "program": "our DFT code", "energy_above_hull_meV_per_atom": 66, "magnetic_order": "none"}, "notes_on_the_results": {"notes": ["Part of In 5p lies far down, among the s bands, which pull its lower mark down to −11.9 eV, and can pull its centre too, which comes out at −3.73 eV, so neither is given as a value.", "Part of Al 3p lies far down, among the s bands, which pull its lower mark down to −13.3 eV, and can pull its centre too, which comes out at −6.32 eV, so neither is given as a value.", "The remaining notes are on the crystal's structure and ground state.", "The crystal lies 66 meV per atom above another structure of this formula, one from OQMD in space group I4/mcm.", "At its size, the gap in r²SCAN+rVV10 is typically 20 to 40% too narrow, by our tests, and can be under half the real one."]}, "run_times": {"this_property": ["Our DFT code, r²SCAN+rVV10 single point with density of states (8 atoms, 6×6×6 k-mesh, 1,210-point k-mesh for the density of states): 36 s on 16 vCPUs (AMD EPYC)."]}}